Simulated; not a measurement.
{"formula": "ScPd8", "space_group": "I4/mmm", "property": "plasma frequency and Fermi velocity", "method": {"name": "r²SCAN", "program": "The DFT code and BoltzTraP2 26.3.1", "known_error": "In our tests on 28 metals, its plasma frequencies missed the measured ones by 13% in the median and were mostly too high, most of all in the magnets Fe and FeSn, at 1.7 and 2.6 times the measured."}, "notes": ["BoltzTraP2 interpolated the bands from 14322 irreducible k-points. The sums over the Fermi surface are at 300 K, without spin–orbit coupling. The plasma frequency is Drude's, unscreened. All electrons are taken to have one mean free path λ, which isn't calculated. Correlations that make electrons heavier are left out."], "structure": {"cell": {"a": 8.36, "c": 3.928}, "sites": [["Sc", "2a", 0, 0, 0], ["Pd", "8h", 0.3333, 0.3333, 0], ["Pd", "8i", 0.3326, 0, 0]], "relaxed_in": "r²SCAN", "starting_structure": "a calculated one, made by putting other elements into a structure from the Materials Project or the Crystallography Open Database and relaxing it with the learned potential PET-OMat"}, "values": {"plasma_frequency_eV": 5.04, "rms_fermi_velocity_1e5_m_per_s": 3.62, "resistivity_times_mean_free_path_1e-16_ohm_m2": 9.05, "lowest_plasma_frequency_eV": 4.96, "highest_plasma_frequency_eV": 5.2, "resistivity_times_mean_free_path_along_best_axis_1e-16_ohm_m2": 8.23, "resistivity_times_mean_free_path_along_worst_axis_1e-16_ohm_m2": 9.53}, "ground_state": {"method": "r²SCAN", "program": "dft", "energy_above_hull_meV_per_atom": 0, "magnetic_order": "none"}, "notes_on_the_results": {"notes": ["The plasma frequency is 4.96 eV in the ab plane and 5.20 along c, with a root mean square of 5.04. On their own k-mesh, these sums have 1.13 states per eV and atom at the Fermi level.", "The resistivity times λ is 9.53 × 10⁻¹⁶ Ω m² in the ab plane and 8.23 along c, with a harmonic mean of 9.05."]}, "run_times": {"this_property": ["r²SCAN single point with band energies (9 atoms, 320 k-points, bands at 78 k-points): 17 s on 4 vCPUs (AMD EPYC).", "r²SCAN single point with band energies, 36 runs (9 atoms, 320 k-points): from 8 s (bands at 159 k-points) to 29 s (bands at 955 k-points) on 16 vCPUs (AMD EPYC), summing to 11 min.", "BoltzTraP2, band interpolation and Boltzmann transport, 5 runs (9 atoms, 8 bands): from 16 s (78 irreducible k-points) to 81 s (2,418 irreducible k-points) on 4 vCPUs (AMD EPYC), summing to 2.6 min.", "BoltzTraP2, band interpolation and Boltzmann transport, 2 runs (9 atoms, 8 bands): 4.0 min (7,017 irreducible k-points) and 19 min (14,322 irreducible k-points) on 32 vCPUs.", "Together these used 15 vCPU-hours."]}}